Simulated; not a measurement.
{"formula": "Mn3OF8", "space_group": "P-1", "property": "refractive index and optical absorption", "method": {"name": "r²SCAN+U by independent particles, moved to HSE06's gap, without excitons, local fields, phonons or spin–orbit coupling", "program": "dft", "known_error": "We have no test on magnets, and in our tests on 54 other crystals with direct gaps over 1.2 eV, it missed the refractive index measured below the gap by 3% on average."}, "notes": ["HSE06 can hold up moments and open a false gap in a compound that is really a metal, as many with one d electron or a mixed valence are.", "The onsets share the error of HSE06's gap. In our tests on 44 magnetic insulators of 3d metals, HSE06 missed the measured gap, mostly an edge of absorption, by 0.7 eV on average, and was usually too wide.", "Coordinates of k are in the reciprocal axes of the conventional cell.", "The remaining notes are on the crystal's structure and ground state.", "In our tests on five chlorides and bromides, the gap in r²SCAN with a U was up to 1.5 eV too narrow. We have tested no fluoride, whose gap may be several eV too narrow.", "r²SCAN+U can choose the wrong magnetic order, or give one to a crystal that really has none.", "With a U, an order of the d orbitals can distort a crystal far more than it really does."], "caution": "Some of these results are doubtful; see the notes after them.", "structure": {"cell": {"a": 4.903, "b": 4.965, "c": 13.344, "alpha": 89.39, "beta": 88.32, "gamma": 60.89}, "sites": [["Mn", "1a", 0, 0, 0], ["Mn", "1b", 0, 0, 0.5], ["Mn", "2i", 0.3307, 0.3571, 0.3284], ["Mn", "2i", 0.3514, 0.3518, 0.828], ["O", "2i", 0.3497, 0.6369, 0.2543], ["F", "2i", 0.0019, 0.6224, 0.7398], ["F", "2i", 0.0419, 0.6657, 0.4182], ["F", "2i", 0.0709, 0.3067, 0.9111], ["F", "2i", 0.2779, 0.056, 0.42], ["F", "2i", 0.302, 0.6907, 0.9176], ["F", "2i", 0.3102, 0.9565, 0.0867], ["F", "2i", 0.3579, 0.6957, 0.5885], ["F", "2i", 0.3982, 0.9739, 0.745]], "relaxed_in": "r²SCAN+U (U = 1.7 eV on Mn)", "starting_structure": "a calculated one from the Materials Project"}, "values": {"refractive_index_at_long_wavelengths": 1.91, "electronic_permittivity": 3.63, "refractive_index_at_589_nm": 2.03, "refractive_index_at_589_nm_by_polarisation": {"at 53° from b": 1.84, "at 40° from c": 2.05, "at 48° from a": 2.19}, "birefringence_at_long_wavelengths": 0.212, "birefringence_at_589_nm": 0.351, "abbe_number": null, "onset_of_direct_absorption_at_1_per_μm_eV": 2.01, "onset_above_band_gap_eV": 0.06, "onset_of_direct_absorption_at_10_per_μm_eV": 2.94, "direct_absorption_at_589_nm_per_μm": 4.0, "efficiency_of_an_ideal_solar_cell_0.5_μm_thick_by_direct_absorption_percent": 20.4}, "ground_state": {"method": "r²SCAN+U", "program": "dft", "energy_above_hull_meV_per_atom": 55, "magnetic_order": "ferromagnetic"}, "notes_on_the_results": {"notes": ["Every transition is moved up by 1.49 eV, which makes the least direct gap 2.01 eV, as in HSE06. The band gap in HSE06 is 1.96 eV, and without phonons nothing is absorbed between the two.", "The transition across r²SCAN+U's least direct gap, at the zone-boundary point k = (0.5, 0, 0), is forbidden or nearly so: its Kane energy 2|p|²/m is under 0.01 eV. No transition at that point up to 3.0 eV higher has a mean Kane energy of 1 eV.", "The polarisations' onsets lie close together: their spread, from where one reaches 1 per μm to where all do, is 0.06 eV.", "Up to 9 eV, the mean ε₂, smoothed by 0.1 eV, has peaks of 2.8 at 3.5 eV, 3.2 at 5.6 eV, 2.2 at 6.2 eV and 2.6 at 8.0 eV.", "Light of 589 nm lies above the direct gap, so the index there is the real part of a complex one, which we haven't tested and which can change fast with the wavelength. The mean index doesn't rise from 656 nm to 486, where it is 2.07 and 2.07, so it has no Abbe number.", "Sunlight (AM1.5G) offers 15.6 mA/cm² above the band gap of 1.96 eV, of which a film 500 nm thick on a mirror, with no reflection at its front, absorbs 13.4 by direct transitions. With only the radiative loss of a perfect absorber with that gap, a film's efficiency would be 20.4%. That is as uncertain as the absorption near the edge.", "The shift exceeds the gap that it corrects, so the strength of the absorption near the edge is uncertain. Where that absorption is strong, the index is uncertain too, even at long wavelengths. In a magnet one shift for all transitions is crude, and those within an ion's own shell, which colour many such crystals, are missing.", "The remaining notes are on the crystal's structure and ground state.", "The crystal's relaxation began in space group C2/c with 24 atoms in the primitive cell, and didn't keep that symmetry."]}, "run_times": {"this_property": ["HSE06 single point with band energies (24 atoms, 32 k-points, bands at 6 k-points, spin-polarised): 2.2 min on 16 vCPUs (Intel Xeon).", "r²SCAN+U single point with independent-particle optics (24 atoms, 160 k-points, 213 bands, k·p interpolation between the k-points, spin-polarised): 3.8 min on 16 vCPUs (Intel Xeon).", "r²SCAN+U single point with independent-particle optics (24 atoms, 160 k-points, 1 k-point for the optics, 60 empty bands, spin-polarised): 2.9 min on 16 vCPUs (Intel Xeon).", "Together these used 2.4 vCPU-hours."]}}